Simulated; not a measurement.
{"formula": "Cu3N", "space_group": "Pm-3m", "property": "doping limits", "method": {"name": "r²SCAN supercells of the charged native defects, at one k-point, corrected for their size, and set against HSE06's band edges", "program": "VASP 6.6.1, with our DFT code for the band edges and the permittivity, and pydefect 0.10.1 for the correction", "known_error": "Where two crystals' limits differed by 0.75 eV or more, the one with the lower value had reached the higher measured carrier density in 26 of 26 p-type pairs, mostly against three oxides, and 36 of 47 n-type ones, and in wide gaps the limits can be too hopeful by 0.7 eV or more."}, "notes": ["The limits are from vacancies of Cu and N; interstitial Cu and N; the antisites N on Cu and Cu on N. Net charges are in brackets, with any spin. With its electrons paired, each is taken at its usual charges, or, if it has none, at growing charges of both signs, up to one that is too great for it, and beyond 4 only as far as its ions' full charges lead. Unpaired electrons are tried where one of those states has a level for them. A listed state needn't be the defect's stable one anywhere in the gap, and at a high charge may include carriers that the host traps beside it. The supercell has 64 atoms, and its images lie 10.7 Å apart. There, at one mean-value k-point, away from Γ, VASP relaxed 54 defect structures with PBEsol, and then, with r²SCAN, each defect's best at each charge that it held. A relaxation stops, often at its first step in the second functional, once it is predicted to gain under 4 meV more in the first or 8 meV in the second, and that gain is counted. One that runs out of steps may have up to 50 meV left. The size correction (after Kumagai and Oba) uses a static permittivity of 12.9.", "A limit is the Fermi level at which the first of these native defects costs nothing, and says nothing of whether a dopant dissolves or is shallow."], "caution": "The crystal's structure or ground state is in some doubt; see the notes after the results.", "structure": {"cell": {"a": 3.788}, "sites": [["Cu", "3c", 0, 0.5, 0.5], ["N", "1b", 0.5, 0.5, 0.5]], "relaxed_in": "r²SCAN", "starting_structure": "a measured one from the Crystallography Open Database"}, "values": {"host_band_gap_eV": 0.87, "p_type_limit_above_valence_band_eV": 0.62, "n_type_limit_below_conduction_band_eV": -0.45, "growth_for_these_limits": "the only one that competing phases leave"}, "ground_state": {"method": "r²SCAN", "program": "our DFT code", "energy_above_hull_meV_per_atom": 242, "magnetic_order": "none"}, "notes_on_the_results": {"notes": ["Aligned by the mean electrostatic potential, HSE06's valence-band top lies 0.70 eV below r²SCAN's, and its conduction-band bottom 0.09 eV below r²SCAN's, whose gap is 0.25 eV with the supercell's settings. The chemical potentials are bounded by the crystal's competing phases, calculated in our DFT code with r²SCAN at 0 K, and by N₂ at 1000 K and 1 bar, with free energies from CODATA and the NIST-JANAF tables. Any lower form of its own formula is ignored. These energies put the crystal 238 meV per atom above its competing phases of other formulas, so it is taken as level with them, which narrows the chemical potentials' range or fixes them. No growth is in equilibrium with so unstable a crystal. Its own atoms' chemical potentials are on average 0.24 eV higher than those that are used, and one element's may be many times that, which could shift a limit either way.", "p-type limit: 0.62 eV, counted from the valence-band top into the gap. With the Fermi level there, interstitial Cu (+) costs nothing. This is with chemical potentials, counted from the elements at 0 K, of 0.00 eV for Cu and 0.00 eV for N, in equilibrium with elemental Cu. By these energies the crystal can't form from N₂ at 1000 K and 1 bar (−1.03 eV for N).", "In that growth, with the Fermi level at the valence-band top, the formation energies, in the order in which the donors would pin it, are −0.62 eV for interstitial Cu (+), −0.25 eV for Cu on N (2+), 0.27 eV for the N vacancy (+), 0.45 eV for Cu on N (+, spin 1/2), 4.43 eV for N on Cu (2+), 3.13 eV for N on Cu (+, spin 1/2) and 3.45 eV for interstitial N (+). Where a defect costs more at a greater charge, by these energies it never takes that charge with the Fermi level in the gap. Interstitial Cu (+) has 12 Cu at 2.63 Å.", "n-type limit: −0.45 eV, counted from the conduction-band bottom into the gap, and so inside the band. Only with the Fermi level there would the Cu vacancy (−) cost nothing. This is in the same growth.", "In that growth, with the Fermi level at the conduction-band bottom, the formation energies, in the order in which the acceptors would pin it, are 0.45 eV for the Cu vacancy (−), 2.76 eV for Cu on N (2−), 4.23 eV for the N vacancy (3−), 2.91 eV for the N vacancy (2−, spin 1/2), 6.58 eV for N on Cu (4−), 5.36 eV for N on Cu (3−, spin 1/2), 1.85 eV for the N vacancy (−), 1.86 eV for Cu on N (−, spin 1/2), 6.01 eV for interstitial N (3−), 4.30 eV for N on Cu (2−, spin 1), 4.50 eV for interstitial N (2−, spin 1/2), 3.79 eV for N on Cu (−, spin 1/2) and 3.96 eV for interstitial N (−). Where a defect costs more at a greater charge, by these energies it never takes that charge with the Fermi level in the gap. Around the Cu vacancy (−), its 2 nearest N (at first 1.89 Å away) move about 0.05 Å outwards.", "The N vacancy (3+), the N vacancy (2+), interstitial N (3+), interstitial N (2+), N on Cu (4+), N on Cu (3+), Cu on N (4+) and Cu on N (3+) are left out, since each doesn't hold that charge here, and takes electrons from the valence band or from distant atoms. Cu on N (4−) and Cu on N (3−) are left out, since each doesn't hold that charge here, and gives electrons to the conduction band or to distant atoms. Whether a defect holds a charge was tested only in PBEsol or r²SCAN, so a state that is left out might be held with the Fermi level between r²SCAN's band edge and HSE06's. The p-type limit lies beyond r²SCAN's own band edge, so such a state could pin the Fermi level sooner. A hole or an electron in a wide orbital that is made of a band's own states is taken to move with that band's edge from r²SCAN to HSE06. The formation energies above include that change, which is 1.41 eV for N on Cu (2+), −0.35 eV for the N vacancy (3−), −0.17 eV for the N vacancy (−), −0.26 eV for the N vacancy (2−, spin 1/2), −0.17 eV for Cu on N (2−) and −0.09 eV for Cu on N (−, spin 1/2).", "The remaining notes are on the crystal's structure and ground state.", "Learned potentials relaxed some other structures of this formula and put them higher, and DFT didn't calculate them, so one may still be lower.", "In r²SCAN, a gap as narrow as this crystal's is often half the real one, or less."]}, "run_times": {"this_property": ["Our DFT code, r²SCAN single point (4 atoms, 256 k-points): 4 s on 4 vCPUs (AMD EPYC).", "Our DFT code, HSE06 single point with band energies (4 atoms, 256 k-points, bands at 1 k-point): 12 s on 16 vCPUs (AMD EPYC).", "Our DFT code, HSE06 single point (4 atoms, 256 k-points): 6 s on 16 vCPUs (AMD EPYC).", "Our DFT code, r²SCAN single point with band energies (4 atoms, 500 k-points, bands at 4 k-points): 5 s on 4 vCPUs (AMD EPYC).", "Our DFT code, r²SCAN DFPT Γ-point phonons, permittivity and Born charges with their ground state (4 atoms, 500 k-points, 5,324-point k-mesh for the density and further k-points of its own for the field's response): 89 s on 4 vCPUs (Intel Xeon).", "pydefect, finite-size charge corrections, 78 runs: 1 to 4 s each on 4 vCPUs (AMD EPYC), summing to 3.5 min.", "Its runs, timed or not, include those on the perfect crystal, and any on an element, but not those behind its hull of competing phases."]}}